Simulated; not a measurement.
{"material": "monolayer PtS₂ on Ti₂CCl₂", "family": "contacts to monolayer semiconductors", "design": {"channel": "PtS2", "contact": "Ti2CCl2", "face": null}, "system": "monolayer PtS₂ on Ti₂CCl₂", "channel": "PtS₂", "contact": "Ti₂CCl₂", "contact_structure": "chlorine-ended MXene", "contact_face": "(0001)", "method": "One unstrained sheet on a slab of the contact, relaxed in r²SCAN+rVV10 by our DFT code, with 0.1 eV of Gaussian smearing, from a structure that the learned potential PET-MAD had chosen and relaxed. The free sheet's HSE06 band edges, with spin–orbit shifts from r²SCAN in VASP, are placed by the electrostatic potential at the sheet's innermost atoms. The values are the cells' weighted mean.", "check_against_measurements": {"summary": "Against published spectra of 18 monolayers on clean conductors (such as those of Bruix et al.), hole barriers were 0.20 eV off (root mean square, and 0.64 at worst), and the change from one channel to another 0.13 eV off, while three monolayer transistors' electron barriers (Xing et al. and Liu et al.) were 0.16 to 0.63 eV under the calculated ones. The change from one contact to another is much less sure: in those spectra it was 0.23 eV off, no better than predicting no change (0.20), and in devices, mostly of thicker flakes that were calculated as one sheet, it was 0.34 eV off against 0.42, a gain that rests on one laboratory's series, with only 5 of 14 large calculated changes measured at half their size or more. One more measured contact gave no result, as its relaxation didn't settle. A later comparison, with one spectrum each of MoSSe, WSSe, PtTe₂, phosphorene, arsenene and PbI₂ (such as that of Sakano et al.), was worse: their hole barriers were 0.38 eV off (0.73 for phosphorene), and a change of channel 0.41 eV, against 0.73 for predicting none. Beyond those, only the dichalcogenides of Mo and W, PtSe₂, InSe and GaSe were compared. The other properties, the metallic compounds and most of the other contacts weren't.", "properties": {"electron barrier": {"bar": "missed, with an error of 0.23 eV in a change of contact in spectra, against 0.20 for predicting no change, though it met the bar in devices and, over all the spectra, for a change of channel", "least_change_taken_as_resolved": "0.45 eV"}, "hole barrier": {"bar": "missed, with an error of 0.23 eV in a change of contact in spectra, against 0.20 for predicting no change, though it met the bar in devices and, over all the spectra, for a change of channel", "least_change_taken_as_resolved": "0.45 eV"}}, "failed": {"a barrier's change between two contacts, against spectra": "an error in a change of 0.23 eV, against a bar of 0.40 and 0.20 for predicting no change, though it beat that against devices"}}, "limits": "This is an ideal, clean and static contact to an undoped sheet, unlike a metal that is evaporated straight onto one. The free sheet's edges are moved rigidly, which leaves out the contact's screening of the gap and the mixing of their states. Barriers read from transistors can be far lower. Only pure Fe, Co and Ni have spin, and no charge density wave is looked for, though a contact's free top layer can relax into one. The sheet can shift one thin slab's work function by up to about 0.3 eV.", "definitions": "The electron barrier is the sheet's conduction edge less the Fermi level, and the hole barrier the Fermi level less its valence edge. The spacing is between the two facing planes of atoms. The work of separation parts the two without letting either relax.", "free_sheet": {"structure": "1T", "lattice_A": [3.523, 3.523], "ionisation_energy_eV": 6.964, "electron_affinity_eV": 4.313}, "values": {"electron_barrier_eV": 0.431, "hole_barrier_eV": 2.219, "work_function_of_slab_underside_eV": 4.455, "vacuum_level_change_on_adding_sheet_eV": 0.294, "rigid_work_of_separation_J_per_m2": 0.256, "spacing_between_outer_planes_A": 3.367}, "cells": [{"contact_thickness": "2 layers", "contact_strains": [-0.0335, -0.0335], "area_A2": 75.25, "weight": 1, "values": {"electron_barrier_eV": 0.431, "hole_barrier_eV": 2.219, "work_function_of_slab_underside_eV": 4.455, "vacuum_level_change_on_adding_sheet_eV": 0.294, "rigid_work_of_separation_J_per_m2": 0.256, "spacing_between_outer_planes_A": 3.367}, "largest_force_eV_per_A": 0.007, "structure_from_learned_potential": {"cell_A": [[-1.762, 9.154, 0.0], [-7.047, -6.103, 0.0], [0.0, 0.0, 34.362]], "symbols": ["Pt", "S", "S", "Pt", "S", "S", "Pt", "S", "S", "Pt", "S", "S", "Pt", "S", "S", "Pt", "S", "S", "Pt", "S", "S", "Cl", "Cl", "Cl", "Cl", "Cl", "Cl", "Cl", "Cl", "Cl", "Ti", "Ti", "Ti", "Ti", "Ti", "Ti", "Ti", "Ti", "Ti", "C", "C", "C", "C", "C", "C", "C", "C", "C", "Ti", "Ti", "Ti", "Ti", "Ti", "Ti", "Ti", "Ti", "Ti", "Cl", "Cl", "Cl", "Cl", "Cl", "Cl", "Cl", "Cl", "Cl", "Cl", "Cl", "Cl", "Cl", "Cl", "Cl", "Cl", "Cl", "Cl", "Ti", "Ti", "Ti", "Ti", "Ti", "Ti", "Ti", "Ti", "Ti", "C", "C", "C", "C", "C", "C", "C", "C", "C", "Ti", "Ti", "Ti", "Ti", "Ti", "Ti", "Ti", "Ti", "Ti", "Cl", "Cl", "Cl", "Cl", "Cl", "Cl", "Cl", "Cl", "Cl"], "positions_A": [[-11.736, -1.987, 26.109], [-11.739, 0.051, 27.359], [-9.976, -0.967, 24.861], [-13.502, 1.065, 26.109], [-13.503, 3.1, 27.362], [-11.742, 2.086, 24.864], [-9.978, 1.064, 26.104], [-9.977, 3.096, 27.361], [-8.212, 2.078, 24.861], [-11.739, 4.114, 26.112], [-11.737, 6.152, 27.362], [-9.98, 5.126, 24.865], [-6.453, 1.063, 26.104], [-6.451, 3.097, 27.36], [-4.686, 2.082, 24.865], [-8.216, 4.111, 26.108], [-8.218, 6.149, 27.36], [-6.453, 5.133, 24.875], [-9.977, 7.164, 26.104], [-9.978, 9.201, 27.354], [-8.219, 8.182, 24.862], [-1.177, 6.102, 21.55], [-3.531, 4.062, 21.545], [-0.585, 3.059, 21.544], [-5.883, 2.033, 21.545], [-2.938, 1.017, 21.554], [-0.005, 0.008, 21.544], [-5.279, -1.02, 21.544], [-4.109, 7.112, 21.545], [-6.462, 5.083, 21.519], [-2.349, 7.46, 19.856], [-4.696, 5.425, 19.849], [-1.764, 4.41, 19.856], [-7.051, 3.389, 19.848], [-4.114, 2.372, 19.858], [-1.177, 1.36, 19.857], [-6.462, 0.339, 19.856], [-3.522, -0.677, 19.857], [-5.874, -2.708, 19.848], [-2.935, 5.765, 18.712], [-5.286, 3.728, 18.712], [-2.351, 2.714, 18.717], [-7.634, 1.694, 18.712], [-4.698, 0.677, 18.717], [-1.76, -0.337, 18.716], [-7.048, -1.354, 18.712], [-4.109, -2.372, 18.711], [-6.461, -4.406, 18.711], [-1.176, 6.105, 17.574], [-3.524, 4.07, 17.574], [-0.59, 3.054, 17.574], [-5.872, 2.035, 17.574], [-2.937, 1.02, 17.577], [-0.002, 0.003, 17.574], [-5.285, -1.014, 17.574], [-4.11, 7.124, 17.574], [-6.46, 5.088, 17.572], [-2.349, 7.459, 15.882], [-4.698, 5.424, 15.882], [-1.762, 4.407, 15.882], [-7.047, 3.39, 15.882], [-4.11, 2.373, 15.882], [-1.174, 1.356, 15.882], [-6.459, 0.339, 15.882], [-3.523, -0.678, 15.882], [-5.872, -2.712, 15.882], [-1.174, 6.102, 12.669], [-3.523, 4.068, 12.669], [-0.587, 3.051, 12.669], [-5.872, 2.034, 12.669], [-2.936, 1.017, 12.669], [0.0, 0.0, 12.669], [-5.285, -1.017, 12.669], [-4.11, 7.12, 12.669], [-6.459, 5.085, 12.669], [-2.349, 7.459, 10.973], [-4.698, 5.424, 10.973], [-1.762, 4.407, 10.973], [-7.047, 3.39, 10.973], [-4.11, 2.373, 10.973], [-1.174, 1.356, 10.973], [-6.459, 0.339, 10.973], [-3.523, -0.678, 10.973], [-5.872, -2.712, 10.973], [-2.936, 5.764, 9.835], [-5.285, 3.729, 9.835], [-2.349, 2.712, 9.835], [-7.634, 1.695, 9.835], [-4.698, 0.678, 9.835], [-1.762, -0.339, 9.835], [-7.047, -1.356, 9.835], [-4.11, -2.373, 9.835], [-6.459, -4.407, 9.835], [-1.174, 6.102, 8.696], [-3.523, 4.068, 8.696], [-0.587, 3.051, 8.696], [-5.872, 2.034, 8.696], [-2.936, 1.017, 8.696], [0.0, 0.0, 8.696], [-5.285, -1.017, 8.696], [-4.11, 7.12, 8.696], [-6.459, 5.085, 8.696], [-2.349, 7.459, 7.0], [-4.698, 5.424, 7.0], [-1.762, 4.407, 7.0], [-7.047, 3.39, 7.0], [-4.11, 2.373, 7.0], [-1.174, 1.356, 7.0], [-6.459, 0.339, 7.0], [-3.523, -0.678, 7.0], [-5.872, -2.712, 7.0]]}, "structure_after_dft": {"cell_A": [[-1.762, 9.154, 0.0], [-7.047, -6.103, 0.0], [0.0, 0.0, 34.362]], "symbols": ["Pt", "S", "S", "Pt", "S", "S", "Pt", "S", "S", "Pt", "S", "S", "Pt", "S", "S", "Pt", "S", "S", "Pt", "S", "S", "Cl", "Cl", "Cl", "Cl", "Cl", "Cl", "Cl", "Cl", "Cl", "Ti", "Ti", "Ti", "Ti", "Ti", "Ti", "Ti", "Ti", "Ti", "C", "C", "C", "C", "C", "C", "C", "C", "C", "Ti", "Ti", "Ti", "Ti", "Ti", "Ti", "Ti", "Ti", "Ti", "Cl", "Cl", "Cl", "Cl", "Cl", "Cl", "Cl", "Cl", "Cl", "Cl", "Cl", "Cl", "Cl", "Cl", "Cl", "Cl", "Cl", "Cl", "Ti", "Ti", "Ti", "Ti", "Ti", "Ti", "Ti", "Ti", "Ti", "C", "C", "C", "C", "C", "C", "C", "C", "C", "Ti", "Ti", "Ti", "Ti", "Ti", "Ti", "Ti", "Ti", "Ti", "Cl", "Cl", "Cl", "Cl", "Cl", "Cl", "Cl", "Cl", "Cl"], "positions_A": [[-11.737, -1.988, 26.099], [-11.738, 0.048, 27.344], [-9.978, -0.969, 24.848], [-13.502, 1.064, 26.1], [-13.503, 3.098, 27.346], [-11.743, 2.085, 24.851], [-9.978, 1.063, 26.094], [-9.977, 3.094, 27.346], [-8.213, 2.079, 24.849], [-11.739, 4.114, 26.102], [-11.737, 6.15, 27.346], [-9.98, 5.125, 24.852], [-6.453, 1.063, 26.094], [-6.452, 3.095, 27.344], [-4.686, 2.081, 24.852], [-8.216, 4.112, 26.099], [-8.218, 6.148, 27.344], [-6.454, 5.132, 24.861], [-9.978, 7.165, 26.094], [-9.977, 9.199, 27.339], [-8.218, 8.181, 24.848], [-1.174, 6.103, 21.493], [-3.527, 4.063, 21.485], [-0.584, 3.057, 21.484], [-5.879, 2.034, 21.485], [-2.936, 1.017, 21.494], [-0.003, 0.006, 21.484], [-5.278, -1.018, 21.484], [-4.108, 7.114, 21.485], [-6.46, 5.085, 21.465], [-2.348, 7.458, 19.783], [-4.697, 5.423, 19.778], [-1.762, 4.408, 19.783], [-7.048, 3.39, 19.778], [-4.112, 2.372, 19.783], [-1.175, 1.358, 19.783], [-6.46, 0.338, 19.783], [-3.522, -0.678, 19.783], [-5.872, -2.711, 19.778], [-2.935, 5.764, 18.67], [-5.285, 3.728, 18.668], [-2.35, 2.713, 18.671], [-7.634, 1.694, 18.669], [-4.698, 0.677, 18.671], [-1.761, -0.339, 18.671], [-7.048, -1.355, 18.669], [-4.109, -2.373, 18.668], [-6.461, -4.407, 18.668], [-1.175, 6.102, 17.559], [-3.523, 4.068, 17.559], [-0.588, 3.052, 17.559], [-5.872, 2.033, 17.559], [-2.936, 1.017, 17.56], [-0.001, -0.0, 17.559], [-5.285, -1.017, 17.559], [-4.11, 7.12, 17.559], [-6.46, 5.085, 17.557], [-2.349, 7.459, 15.854], [-4.698, 5.424, 15.854], [-1.762, 4.407, 15.854], [-7.047, 3.39, 15.854], [-4.11, 2.373, 15.854], [-1.174, 1.356, 15.854], [-6.459, 0.339, 15.854], [-3.523, -0.678, 15.854], [-5.872, -2.712, 15.854], [-1.174, 6.102, 12.698], [-3.523, 4.068, 12.698], [-0.587, 3.051, 12.698], [-5.872, 2.034, 12.698], [-2.936, 1.017, 12.698], [0.0, 0.0, 12.698], [-5.285, -1.017, 12.698], [-4.11, 7.12, 12.698], [-6.459, 5.085, 12.698], [-2.349, 7.459, 10.993], [-4.698, 5.424, 10.993], [-1.762, 4.407, 10.993], [-7.047, 3.39, 10.993], [-4.11, 2.373, 10.993], [-1.174, 1.356, 10.993], [-6.459, 0.339, 10.993], [-3.523, -0.678, 10.993], [-5.872, -2.712, 10.993], [-2.936, 5.764, 9.882], [-5.285, 3.729, 9.882], [-2.349, 2.712, 9.882], [-7.634, 1.695, 9.882], [-4.698, 0.678, 9.882], [-1.762, -0.339, 9.882], [-7.047, -1.356, 9.882], [-4.11, -2.373, 9.882], [-6.459, -4.407, 9.882], [-1.174, 6.102, 8.772], [-3.523, 4.068, 8.772], [-0.587, 3.051, 8.772], [-5.872, 2.034, 8.772], [-2.936, 1.017, 8.772], [0.0, 0.0, 8.772], [-5.285, -1.017, 8.772], [-4.11, 7.12, 8.772], [-6.459, 5.085, 8.772], [-2.349, 7.459, 7.066], [-4.698, 5.424, 7.066], [-1.762, 4.407, 7.066], [-7.047, 3.39, 7.066], [-4.11, 2.373, 7.066], [-1.174, 1.356, 7.066], [-6.459, 0.339, 7.066], [-3.523, -0.678, 7.066], [-5.872, -2.712, 7.066]]}}], "run_times": ["starting structure from the learned potential PET-MAD (111 atoms): 42 s on 16 vCPUs (Intel Xeon).", "r²SCAN+rVV10 relaxation in our DFT code (111 atoms): 169 s on 60 vCPUs (AMD EPYC).", "r²SCAN+rVV10 single point in our DFT code (111 atoms): 160 s on 60 vCPUs (AMD EPYC).", "r²SCAN+rVV10 single points on the whole and its two parts in our DFT code (111 atoms): 68 s on 60 vCPUs (Intel Xeon)."]}